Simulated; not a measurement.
{"subject": "Segregation of Ti in place of Al to the coincidence interface of NiAl(110) with bcc Ta(110)", "series": ["Guests in place of Al at the coincidence interface of NiAl(110) with bcc Ta(110), in which the guest changes", "Ti in place of Al at the interfaces of NiAl (CsCl type), in which the other material or the faces that meet changes"], "method": "Plane-wave PAW r²SCAN, at a cutoff of 480 eV, with no spin–orbit coupling, zero-point energy or entropy. The periodic cell has 132 sites and one guest for every 0.70 nm² of the interface, 8.6 Å from its images. Its size is fixed, and its second interface, whose atoms are held, is 16.5 Å away across the NiAl. The learned potential PET-MAD proposed forms at the interface from 29 starts. r²SCAN relaxed 4 of those forms, mostly the likeliest to be lowest. The perfect crystal, in a cell of 128 sites, was searched likewise. Throughout, the perfect crystal included, the guest replaces one Al atom. It may prefer another sort of site, which isn't compared here. The interface has more symmetry than the whole cell, so some of the forms that were relaxed may be near copies. Only the lowest of any that match is listed. A guest beside a vacancy wasn't tried, and a large one may lie lower there. Nor was it tried on the sites of the Ta or inside that, where it may lie lower. Relaxations ran to 0.015 eV/Å, looser than the program's default, on 6 k-points with a Gaussian smearing of 0.25 eV. Each energy is a single point on 34 k-points, at a smearing of 0.15 eV, with a search for lower electronic states, extrapolated to no smearing. In those the program solves a few k-points and interpolates to the rest, which isn't its default, and the search's trials take a coarser mesh. The other cells' meshes are about as dense. The other methods are such single points on r²SCAN's lowest structures, scaled to their own volume of NiAl: PBEsol (360 eV, lengths × 0.9993) and RPBE (360 eV, lengths × 1.0186). Neighbours are an element's atoms up to 1.25 times as far as its nearest. A segregation energy is a form's energy less that of the guest's lowest form in the perfect crystal, so a negative one means that the interface binds it. Whether the guest would dissolve or precipitate isn't tested.", "known_errors": "In our tests on 6 cases at interfaces, twice the area moved the lowest segregation energy by 0.04 eV on average (8% of the mean size, and at most 0.11 eV), and the change in the work of separation by 0.07 eV on average (8% of the mean size, and at most 0.18 eV). Harder searches on other potentials found a form over 0.05 eV lower, in the bulk or at the interface, in none of 20 random cases, and on the faces in 4 of 20. None of those tests had a compound wire or SiO2. ", "lab_check": "Too few measurements could be compared to pass or fail our segregation energies at interfaces. Against the only one, a loosely measured enthalpy at Al's interface with Al₂O₃, r²SCAN bound the guest too weakly, by 57% of the measured size.", "clean_interface": {"method": "r²SCAN", "surface_cells_of_wire_and_partner": [2, 3], "angle_between_their_shortest_lattice_vectors_deg": 0.0, "wire_strain_percent": 0, "partner_principal_strains_percent": [0.1, 0.1], "wire_thickness_A": 16.5, "partner_thickness_A": 9.3, "wire_atoms_in_a_full_layer": 12, "wire_atoms_added_at_the_interface": 12, "wires_outer_layers": [{"atoms": 12, "spacing_from_the_partners_first_layer_A": 2.31}], "pairs_across_the_interface": {"Al-Ta": {"shortest_A": 2.77, "within_3.49_A": {"pairs_per_nm2": 25.9, "mean_A": 2.9}}, "Ni-Ta": {"shortest_A": 2.67, "within_3.53_A": {"pairs_per_nm2": 25.9, "mean_A": 2.96}}}, "work_of_separation_J_m2": 3.84, "parted_face": "The faces keep the interface's own arrangement or number of atoms, so they aren't both perfect.", "work_of_adhesion_against_a_perfect_face_J_m2": 3.85, "work_of_parting_one_layer_within_the_wire_J_m2": 3.53, "found_by": "learned potentials' searches over translations and the number of the wire's formula units, with the lowest forms relaxed in r²SCAN. The orientation and termination were chosen, and the interface was kept sharp."}, "in_the_perfect_crystal": [{"form": "in place of Al", "r²SCAN": {"site_without_the_guest": {"neighbours": "8 Ni at a mean 2.48 Å and 6 Al at a mean 2.86 Å", "Voronoi_volume_A3": 11.7}, "guest_to_neighbours_A": {"Ni": [2.49, 2.49, 2.49, 2.49, 2.49, 2.49, 2.49, 2.49], "Al": [2.88, 2.88, 2.88, 2.88, 2.88, 2.88]}, "guest_Voronoi_volume_A3": 11.9, "largest_move_of_the_host_A": 0.02, "guest_Bader_charge_e": 1.41}}], "at_the_interface": [{"form": "in place of Al, 3.2 Å from the plane (the tightest site)", "r²SCAN": {"site_without_the_guest": {"neighbours": "8 Ni at a mean 2.48 Å and 6 Al at a mean 2.87 Å", "Voronoi_volume_A3": 11.7}, "guest_to_neighbours_A": {"Ni": [2.47, 2.47, 2.48, 2.48, 2.5, 2.5, 2.51, 2.51], "Al": [2.86, 2.86, 2.88, 2.88, 2.92, 2.93]}, "guest_Voronoi_volume_A3": 11.9, "largest_move_of_the_host_A": 0.05, "guest_Bader_charge_e": 1.4, "segregation_energy_eV": -0.1}}, {"form": "in place of Al, 3.2 Å from the plane", "r²SCAN": {"site_without_the_guest": {"neighbours": "8 Ni at a mean 2.49 Å and 6 Al at a mean 2.85 Å", "Voronoi_volume_A3": 11.9}, "guest_to_neighbours_A": {"Ni": [2.48, 2.48, 2.49, 2.49, 2.5, 2.5, 2.5, 2.5], "Al": [2.86, 2.87, 2.87, 2.88, 2.88, 2.88]}, "guest_Voronoi_volume_A3": 11.9, "largest_move_of_the_host_A": 0.03, "guest_Bader_charge_e": 1.4, "segregation_energy_eV": 0.02}}, {"form": "in place of Al, 1.2 Å from the plane (the roomiest site)", "r²SCAN": {"site_without_the_guest": {"neighbours": "6 Ni at a mean 2.48 Å, 3 Ta at a mean 2.90 Å and 4 Al at a mean 2.85 Å", "Voronoi_volume_A3": 12.9}, "guest_to_neighbours_A": {"Ni": [2.43, 2.46, 2.5, 2.5, 2.51, 2.54], "Ta": [2.73, 2.88, 3.13], "Al": [2.88, 2.88, 2.88, 2.91]}, "guest_Voronoi_volume_A3": 13.2, "largest_move_of_the_host_A": 0.09, "guest_Bader_charge_e": 1.27, "segregation_energy_eV": 0.15}}], "lowest_form": {"segregation_energy_eV": {"r²SCAN": -0.1, "PBEsol": -0.1, "RPBE": -0.1}, "agreement": "The methods agree on the sign. In r²SCAN, PBEsol and RPBE the interface binds the guest. They span 0.00 eV, or 0% of the largest."}, "cohesion": {"method": "The cell is parted between its two materials by 13 Å of vacuum, with a dipole correction, and relaxed. The change in the work of separation is the guest's energy on the faces less that in its lowest form at the interface (Rice and Wang's measure), so a positive one strengthens it and a negative one embrittles it. This is ideal brittle parting, with no plasticity, and it matters only as far as the guest gathers there. r²SCAN relaxed 2 of the potential's forms on the faces. The two materials stay joined at the cell's second interface.", "lab_check": "This sort missed its lab check, of the sign of a guest's effect on adhesion. With the guest in the lowest form that counted on either face, r²SCAN (in some cases r²SCAN+rVV10) had the right sign in 12 of 13 cases where it lowers a measured adhesion, and in 6 of 11 where it raises one (3 of 11 before we found values on oxides' faces unsound, and stopped counting them). With the guest kept on the wire's face those were 9 of 13 and 9 of 11. Most of the measurements are loose, and a bare face can be far more reactive than a real one.", "doubts": ["Some of these results are doubtful; see the notes after them."], "with_the_guest_on_the_face_of_the_wire": {"form": "in place of Al, 2.0 Å beneath the outermost plane of the face of NiAl", "r²SCAN": {"site_without_the_guest": {"neighbours": "8 Ni at a mean 2.46 Å and 6 Al at a mean 2.88 Å", "Voronoi_volume_A3": 11.5}, "guest_to_neighbours_A": {"Ni": [2.38, 2.38, 2.49, 2.49, 2.49, 2.49, 2.53, 2.53], "Al": [2.88, 2.88, 2.89, 2.9, 2.92, 2.92]}, "guest_Voronoi_volume_A3": 11.7, "largest_move_of_the_host_A": 0.05, "guest_Bader_charge_e": 1.4, "change_in_work_function_eV": -0.01, "segregation_energy_eV": -0.19}, "change_in_work_of_separation_eV_per_guest": {"r²SCAN": -0.09, "PBEsol": -0.08, "RPBE": -0.07}, "at_this_coverage": {"r²SCAN": {"J_m2": -0.02, "percent_of_the_clean_work": -0.5}}, "agreement": "The methods agree on the sign. In r²SCAN, PBEsol and RPBE it lowers the work of this parting, which may not be the easiest. They span 0.02 eV, or 22% of the largest."}, "with_the_guest_on_the_face_of_the_other_material": "No form there counted, so there's no value, though that parting may be the easier one.", "notes_on_the_results": {"doubts": ["The clean NiAl parts more easily within itself, so this isn't where the joint would break, and its own atoms may also gain by staying on the other face."]}}, "structure": {"about": "The lowest form at the interface, relaxed in r²SCAN, in Å, from the guest outwards. The interface is normal to z.", "cell": [[8.591, 0.0, 0.0], [2.864, 8.099, 0.0], [1.908, 0.719, 25.813]], "atoms": "Ti 0.00 0.00 0.00; Ni -1.43 -2.01 -0.06; Ni 1.43 2.01 -0.06; Ni 1.45 -2.01 -0.06; Ni -1.45 2.01 -0.06; Ni 1.47 0.01 2.02; Ni -1.47 0.00 2.02; Ni -1.42 0.00 -2.07; Ni 1.42 -0.01 -2.07; Al 0.04 -2.07 1.97; Al -0.04 2.08 1.96; Al -2.88 0.00 -0.06; Al 2.88 0.00 -0.06; Al 0.00 2.03 -2.10; Al 0.00 -2.04 -2.10; Al -2.83 -2.06 1.94; Al 2.83 2.07 1.94; Al 0.01 -4.04 -0.07; Al 0.00 4.04 -0.07; Al 2.91 -2.05 1.95; Al -2.90 2.06 1.94; Al 2.86 2.02 -2.10; Al -2.86 2.02 -2.10; Al -2.86 -2.03 -2.10; Al 2.86 -2.03 -2.10; Al 0.00 -0.01 -4.11; Ta -1.29 -1.41 4.31; Ta 1.30 1.43 4.30; Ni 1.43 4.05 1.98; Ni -4.29 -2.02 -0.08; Ni 4.29 2.02 -0.07; Ni -1.44 4.06 1.98; Ni 4.29 0.01 2.01; Ni -4.29 0.00 -2.10; Ni -1.43 -4.05 -2.10; Ni 1.44 -4.06 -2.11; Ta 1.58 -1.41 4.31; Ta -1.57 1.43 4.31; Ni 1.43 2.01 -4.13; Ni -1.43 2.02 -4.13; Ni -1.43 -2.03 -4.14; Ni 1.43 -2.04 -4.14; Al -2.86 -0.01 -4.12; Al 2.86 -0.01 -4.12; Al 0.00 -4.06 -4.12; Ta 0.00 4.07 4.23; Ta -4.15 -1.40 4.29; Ta 4.16 1.43 4.29; Ni 4.31 4.05 1.98; Ni -4.30 -4.04 -2.11; Ni 4.30 2.01 -4.12; Ni -4.29 -2.03 -4.13; Ni 1.43 -0.02 -6.14; Ni -1.43 -0.02 -6.14; Al -2.86 -4.06 -4.12; Al 0.00 2.01 -6.15; Al 0.00 -2.04 -6.16; Ta 2.86 4.06 4.23; Ta 0.02 0.01 6.60; Al -5.73 -4.05 -0.07; Al -2.86 2.01 -6.15; Al 2.86 2.01 -6.15; Al -2.86 -2.04 -6.16; Al 2.86 -2.04 -6.16; Ta -2.85 0.01 6.60; Ta 2.88 0.01 6.60; Ta 0.91 -2.70 6.64; Ta -0.92 2.73 6.63; Ta 1.94 2.73 6.63; Ta -1.96 -2.70 6.64; Ni -4.30 -0.02 -6.14; Ni 1.43 -4.06 -6.15; Ni -1.43 -4.06 -6.15; Al -5.73 -4.06 -4.13; Al 0.00 -0.02 -8.17; Ta 5.73 4.06 4.23; Ni -4.29 -4.06 -6.15; Ni 1.43 2.01 -8.17; Ni -1.43 2.00 -8.17; Ni -1.43 -2.05 -8.18; Ni 1.43 -2.04 -8.18; Ta 4.81 2.73 6.63; Ta -4.82 -2.70 6.64; Al 2.86 -0.02 -8.17; Al -2.87 -0.02 -8.17; Ta 1.00 1.37 8.91; Ta -0.97 -1.34 8.96; Al 0.00 -4.07 -8.18; Ta -1.86 1.37 8.91; Ta 1.89 -1.34 8.96; Ni 4.30 2.01 -8.17; Ni -4.30 -2.05 -8.18; Al -2.86 -4.07 -8.18; Ta -0.04 4.04 8.92; Ta 3.87 1.37 8.91; Ta -3.84 -1.34 8.96; Ta 2.83 4.04 8.92; Ni 1.42 -0.05 -10.20; Ni -1.44 -0.05 -10.20; Al 0.00 2.00 -10.20; Al 0.00 -2.05 -10.22; Al 2.86 2.00 -10.20; Al -2.86 2.00 -10.20; Al -5.72 -4.07 -8.17; Al -2.86 -2.05 -10.22; Al 2.86 -2.05 -10.22; Ni -1.42 -4.05 -10.20; Ni -4.30 -0.05 -10.20; Ni 1.44 -4.05 -10.20; Ta 0.32 0.07 11.25; Ta 5.69 4.04 8.92; Ta -2.54 0.07 11.25; Ta 0.62 -2.76 11.25; Ta -0.96 2.70 11.32; Ta 3.18 0.07 11.25; Ni -4.29 -4.05 -10.20; Ta 1.91 2.70 11.32; Ta -2.24 -2.76 11.25; Ta 3.49 -2.76 11.25; Al -0.04 0.00 -12.21; Ni 1.43 2.00 -12.24; Ni -1.43 2.00 -12.24; Ni -1.43 -2.06 -12.27; Ni 1.43 -2.06 -12.27; Al 2.82 0.00 -12.21; Al -2.90 0.00 -12.21; Ta 4.77 2.70 11.32; Al 0.04 -4.11 -12.21; Ni -4.30 2.00 -12.24; Ni -4.29 -2.06 -12.27; Al -2.83 -4.11 -12.21; Al -5.69 -4.11 -12.21"}, "run_times": ["relaxations with the learned potential PET-MAD, which propose the guest's sites, 3 runs (128 to 132 atoms): 47 to 98 s each on 16 vCPUs (AMD EPYC).", "r²SCAN relaxation, 10 runs (128 to 132 atoms): 86 to 1,300 s each on 8 vCPUs (AMD EPYC, Intel Xeon).", "r²SCAN single point, with a search for lower electronic states, in the DFT code, 2 runs (128 to 132 atoms): 30 to 75 s each on one H200.", "r²SCAN single point, with a search for lower electronic states, in the DFT code, 2 runs (128 to 132 atoms): 33 to 83 s each on one H100.", "PBEsol stresses of the perfect crystal, for its lattice, in the DFT code (2 atoms): 5 s on 16 vCPUs (AMD EPYC).", "PBEsol single point, with a search for lower electronic states, in the DFT code, 3 runs (128 to 132 atoms): 19 to 29 s each on one H100.", "PBEsol single point, with a search for lower electronic states, in the DFT code (128 atoms): 56 s on 16 vCPUs (AMD EPYC).", "RPBE stresses of the perfect crystal, for its lattice, in the DFT code (2 atoms): 7 s on 16 vCPUs (AMD EPYC).", "RPBE single point, with a search for lower electronic states, in the DFT code, 3 runs (128 to 132 atoms): 22 to 28 s each on one H200.", "RPBE single point, with a search for lower electronic states, in the DFT code (128 atoms): 88 s on 16 vCPUs (AMD EPYC).", "r²SCAN single point, with a search for lower electronic states, in the DFT code, 5 runs (132 atoms): 730 to 2,038 s each on 16 vCPUs (AMD EPYC, AMD EPYC 9755, Intel Xeon).", "PBEsol single point, with a search for lower electronic states, in the DFT code, 2 runs (132 atoms): 21 to 26 s each on one H200.", "RPBE single point, with a search for lower electronic states, in the DFT code, 2 runs (132 atoms): 25 to 39 s each on one H100.", "r²SCAN relaxation, in which at least one calculation stopped for want of memory, 2 runs: 603 to 700 s each on 8 vCPUs (AMD EPYC, AMD EPYC 9755).", "r²SCAN relaxation (132 atoms): 452 s on 16 vCPUs (AMD EPYC).", "r²SCAN relaxation (132 atoms): 15 s on one H100."]}